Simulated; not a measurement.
{"title": "HCl splitting its H–Cl bond, from starts over Zr and O, on bare monoclinic ZrO₂(001)", "sort": "an etchant's dissociation", "process": "chemical etching, by neutral molecules or atoms in a vacuum, with no ions, light or solvent", "equation": "the surface + HCl(g) → Cl (on 2 Zr) + H (on 1 O), with the surface's O66–Zr87 formed", "notation": "A star marks an atom that is bound to the rest of the solid, a dot a dangling bond, and (g) one molecule or atom in the gas.", "surface": "bare monoclinic ZrO₂(001).", "molecules": ["HCl, hydrogen chloride"], "series": [{"series": "A molecule parts over two of the surface's atoms (the proton's relay: none; the surface: bare monoclinic ZrO₂(001); the atoms to which its halves are drawn: Zr and O)", "what_changes": "the etchant", "here": "HCl"}, {"series": "A molecule parts over two of the surface's atoms (the etchant: HCl; the proton's relay: none; the atoms to which its halves are drawn: a cation and O)", "what_changes": "the surface and its site", "here": "bare monoclinic ZrO₂(001); Zr and O"}, {"series": "A molecule parts over two of the surface's atoms (the etchant: HCl; the proton's relay: none; the surface: bare monoclinic ZrO₂(001); the atoms to which its halves are drawn: Zr and O; the earlier steps' gas: HCl)", "what_changes": "the number of earlier steps on that atom", "here": "0"}], "method": {"slab": "The slab was cut from the bulk crystal, with 4 trilayers, of which the lowest is held. Its back is bare and relaxed. For this record DFT relaxed all but the 24 held atoms of the slab's 96 (Zr₃₂O₆₄), in a periodic cell of 10.26 by 10.46 Å at 90° (1.07 nm²) that is 25 Å high. The cell's sides and the held atoms' places were set beforehand, with our DFT code, another plane-wave PAW code.", "dft": "Plane-wave PAW DFT in VASP 6.6.1, with a cutoff of 500 eV, the Γ point alone, Gaussian smearing of 0.01 eV and a dipole correction. Each gas is one molecule in a box, at the same cutoff. The PAW datasets are VASP's Cl_h, H_GW, O_GW_new and Zr_sv_GW, whose projectors are applied in real space on slabs. Structures were converged on r²SCAN+rVV10's own forces, to 0.03 eV/Å unless a doubt says otherwise, by our optimiser, in which a learned potential only chooses the next point. Each energy is then a single point from a fresh start, with its total moment held at a whole number. Where a closed shell on a slab had orbitals that polarise easily, or a narrow gap, a start with opposed moments was tried too, and a triplet if that won, if the gap was narrow or, in r²SCAN+rVV10, if one atom had filled and empty levels close together. A molecule with a small gap was tried at other total moments. Other methods began from r²SCAN+rVV10's moments, and on a slab kept an open shell's total. The lowest state is given, and that search can miss a lower one. The values in HSE06-D3(BJ), rev-vdW-DF2 and RPBE are such single points on r²SCAN+rVV10's structures, and not those methods' own minima or saddles. RPBE has no dispersion term, so can put a state that dispersion binds, as it does a large adsorbed molecule, far too high. Short launches in RPBE start each run, seed its spins, and print the charges of r²SCAN+rVV10's orbitals, which they then hold still. Their energies and forces, of which VASP can warn, aren't used. HSE06's exact exchange is on VASP's coarser grid (PRECFOCK = Fast), which by an estimate puts about 1% of such cases off by 0.02 to 0.05 eV, or over 10% of a small value.", "search": "Paths were searched with the potential PET-MAD (PET-MAD-S 1.6, learned from r²SCAN without spin), with D3(BJ) added. From 8 choices of reacting atoms it relaxed 80 poses with the bonds half made, tried to climb from 16 of them to saddles, and drove the bonds from 10 other starts, and found 10 paths, repeats included. The choices were of these sorts: over two bonded atoms; over two atoms that aren't bonded. One of the lowest paths was then tried in DFT. A lower path, or another reaction altogether, may exist. Any barrier between the gas and the path's start wasn't searched for in DFT. Beside those counts, a second search from 36 new starts, with another learned potential, offered DFT no further path.", "zero_point_terms": "They are harmonic, from the vibrations of 9 atoms at and around the reacting bonds, with all the others held. DFT's are from central differences of 0.03 Å, which soften the turning of an X–H, so that a free H₂'s or HF's reads up to about 200i cm⁻¹. "}, "known_errors": ["This sort of step hasn't been checked against measurements. Where 17 saddles from the same search were set against experiments, mostly for small molecules on silicon and metals, r²SCAN+rVV10's energy from the gas was off by 0.38 eV on average (70% of their mean size), and too low in 16. These checks, and any counts of repeated searches, are from calculations in our DFT code, another code. The quickest 26 of 28 steps that were searched afresh in both codes had the same sort of outcome, though in one a search found only a part of the path. Their r²SCAN+rVV10 barriers and other energies differed by a mean 0.018 eV (under 2%), and by at most 0.05 eV but for two reaction energies (0.13 and 0.28 eV), whose searches probably found different products. The other 2 weren't compared.", "In a random 44 steps with a whole barrier, a harder search from another seed moved that by a mean 0.04 eV (3%), and lowered no highest saddle by over 0.05 eV, but in two it found only a barrier 0.3 or 0.5 eV (5 or 48%) higher. Of eight with a partial or stray path, it lowered one by 1.05 eV (75% of those barriers' mean). Of 11 with no barrier, it gave a saddle in one. ", "Energies are electronic ones, extrapolated to no smearing, with no zero-point, thermal or entropy terms and no spin–orbit coupling. They hold for this slab and coverage, and the slab's size wasn't varied for this case."], "reacting_bonds": {"mechanism_searched": "The molecule's Cl is drawn towards Zr, but may end elsewhere. Its H is drawn towards O, but may end elsewhere.", "site_and_mechanism": "over two bonded atoms", "bonds_to_break": ["Cl97–H98"], "pairs_that_the_search_drew_together": ["Zr85–Cl97", "O92–H98"]}, "outcome": "No barrier was found along this path. DFT followed it downhill to the reacted state. It starts 0.20 eV below the reactants apart, with the gas's nearest atom 3.1 Å from one of the surface's.", "values": [{"quantity": "barrier from the path's start to its end", "definition": "No saddle was found, in r²SCAN+rVV10. The other methods didn't test that.", "eV": {"r²SCAN+rVV10": 0.0}}, {"quantity": "reaction energy", "definition": "The energy of the path's end less that of the reactants apart. It's negative where the step releases energy. The product is the minimum in which this path ends, and may not be the lowest.", "eV": {"r²SCAN+rVV10": -1.69, "HSE06-D3(BJ)": -1.68, "rev-vdW-DF2": -1.44, "RPBE": -0.8}, "agreement": "The slab's 3 methods with dispersion agree on the sign, and span 0.25 eV, or 15% of r²SCAN+rVV10's value. RPBE, without dispersion, has the same sign as r²SCAN+rVV10.", "zero_point_term_to_add_eV": {"r²SCAN+rVV10": 0.15}}, {"quantity": "reaction energy to the lowest product found", "definition": "The energy of the same bond's splitting, to the lowest product of a separate search over sites and conformers, which a learned potential proposed and DFT relaxed. No path to that product was calculated. This case's series take this value. Its route or site: over two bonded atoms. In it Zr81 is bonded to O93, O79, O73, O69, O65 and Cl97; O89 is bonded to H98, Zr88 and Zr83; Cl97 is bonded to Zr81 and Zr88; H98 is bonded to O89. The lowest product also has Zr83–O89 formed, and Zr81–O89 parted, which its energy includes.", "eV": {"r²SCAN+rVV10": -2.74, "HSE06-D3(BJ)": -2.87, "rev-vdW-DF2": -2.41, "RPBE": -1.62}, "agreement": "The slab's 3 methods with dispersion agree on the sign, and span 0.46 eV, or 17% of r²SCAN+rVV10's value. RPBE, without dispersion, has the same sign as r²SCAN+rVV10."}], "states": {"about": "All of these are r²SCAN+rVV10's, unless a key names another method. An atom's number is its place in the cell, and a bonded neighbour is any atom within about 1.3 times the sum of the covalent radii, which at a saddle can be a mere contact. Energies count from the surface before the step, with any arriving gas far away. Stiff vibrations are the harmonic ones above 1300 cm⁻¹, of the atoms around the reacting bonds alone. A slab's gap and edges are those of the whole thin slab at its k-points, surface states and underside included, so they aren't the material's own. Where a molecule has no bound empty level, its LUMO is a state of its box. The dipole is the whole cell's, and is positive where its positive end is on top. Bader's charges are from VASP's smooth valence density, in basins that critic2 found, and in tests lay up to 0.23 e from those of our DFT code (about 6% of Si's, and 10% of H's). ", "in_order": [{"state": "the surface before the step", "is": "a minimum", "bonded_neighbours_Å": {"Zr85": "O77 1.97, O93 1.99, O74 2.07, O92 2.10, O69 2.29", "O92": "Zr84 2.00, Zr85 2.10"}, "bader_charges_e": {"Zr85": 2.6, "O92": -1.29}, "gap_eV": {"r²SCAN+rVV10": 3.98, "HSE06-D3(BJ)": 5.05}, "band_edges_from_the_vacuum_eV": {"r²SCAN+rVV10": {"highest_filled": -7.34, "lowest_empty": -3.37}, "HSE06-D3(BJ)": {"highest_filled": -8.05, "lowest_empty": -3.0}}, "dipole_e_Å": 0.0}, {"state": "the arriving gas", "is": "a molecule of HCl", "lengths_Å": {"Cl97–H98": 1.28}, "stiff_vibrations_per_cm": [2979], "bonded_neighbours_Å": {"Cl97": "H98 1.28", "H98": "Cl97 1.28"}, "bader_charges_e": {"Cl97": -0.3, "H98": 0.3}, "homo_lumo_gap_eV": {"r²SCAN+rVV10": 7.79, "HSE06-D3(BJ)": 8.3}}, {"state": "the path's start", "is": "no minimum, but the point from which DFT's free relaxation began, as the potential's search placed it", "energy_eV": -0.2, "lengths_Å": {"Cl97–H98": 1.28, "Zr85–Cl97": 3.93, "O92–H98": 3.09}}, {"state": "the path's end", "is": "a minimum", "energy_eV": -1.69, "lengths_Å": {"Cl97–H98": 2.35, "Zr85–Cl97": 2.7, "O92–H98": 3.25}, "stiff_vibrations_per_cm": [3561], "bonded_neighbours_Å": {"Zr85": "O77 1.98, O93 2.01, O92 2.12, O74 2.17, O69 2.41, Cl97 2.70", "O92": "Zr84 1.95, Zr85 2.12", "Cl97": "Zr85 2.70, Zr83 2.70", "H98": "O95 0.97"}, "bader_charges_e": {"Zr85": 2.61, "O92": -1.26, "Cl97": -0.7, "H98": 0.64, "sum over the atoms from the gas": -0.05}, "gap_eV": {"r²SCAN+rVV10": 3.73, "HSE06-D3(BJ)": 4.75}, "dipole_e_Å": -0.11, "other_bonds_since_the_reactants": "O66–Zr87, Zr83–Cl97 and O95–H98 formed, and O71–Zr87 parted"}]}, "structures": {"about": "Positions in Å of the reacting groups and the atoms that hold them, with the vacuum along +z. The minima and saddles are r²SCAN+rVV10's. The slab is periodic in its plane, so two bonded atoms may be printed a cell apart.", "the path's start": "O69 2.92 1.27 13.38; O74 3.17 -1.26 14.03; O77 5.31 1.53 14.32; Zr83 6.74 2.84 14.92; Zr84 6.75 -2.39 14.91; Zr85 4.04 0.27 15.13; O92 5.57 -1.04 15.77; O93 2.78 1.55 16.00; O95 7.92 1.52 16.00; Cl97 4.88 0.55 18.96; H98 5.86 -0.24 18.74", "the path's end": "O69 2.94 1.25 13.36; O74 3.24 -1.32 14.04; O77 5.36 1.39 14.16; Zr83 6.78 2.62 14.90; Zr84 6.79 -2.46 14.90; Zr85 4.13 0.26 15.21; O92 5.53 -1.24 15.75; O93 2.70 1.46 15.95; O95 8.31 1.03 15.94; Cl97 5.63 1.51 17.08; H98 7.85 0.81 16.76"}, "run_times": ["search for the step's paths with the learned potential PET-MAD and D3(BJ) (98 atoms): 2,055 s on 16 vCPUs (AMD EPYC).", "starts for a second search with the learned potential PET-MAD and D3(BJ) (98 atoms): 381 s on 8 vCPUs (AMD EPYC).", "searches for saddles and their ends with a learned potential, and not DFT (98 atoms): 15 s on one shared H100.", "r²SCAN+rVV10 relaxation in VASP, with the learned potential PET-MAD choosing the steps, 2 runs (96 to 98 atoms): 341 to 369 s each on 32 vCPUs (AMD EPYC).", "r²SCAN+rVV10 single point in VASP, after a rough start in RPBE, 4 runs (96 to 98 atoms): 239 to 299 s each on 32 vCPUs (AMD EPYC).", "r²SCAN+rVV10 relaxation of a molecule in VASP, with the learned potential PET-MAD choosing the steps (2 atoms): 57 s on 8 vCPUs (AMD EPYC).", "r²SCAN+rVV10 single point of a molecule in VASP, after a rough start in RPBE (2 atoms): 91 s on 8 vCPUs (AMD EPYC).", "r²SCAN+rVV10 search for saddles and their ends in VASP, with the learned potential PET-MAD choosing the steps (98 atoms): 1,180 s on 32 vCPUs (AMD EPYC).", "search for the lowest product with the learned potential PET-MAD and D3(BJ) (98 atoms): 453 s on 16 vCPUs (AMD EPYC).", "rev-vdW-DF2 single point in VASP, after a rough start in RPBE, 3 runs (96 to 98 atoms): 212 to 243 s each on 16 vCPUs (AMD EPYC, Intel Xeon).", "RPBE single point in VASP, after a rough start in RPBE, 3 runs (96 to 98 atoms): 167 to 182 s each on 16 vCPUs (AMD EPYC, Intel Xeon).", "HSE06-D3(BJ) single point in VASP, after a rough start in RPBE, 3 runs (96 to 98 atoms): 555 to 631 s each on 32 vCPUs (AMD EPYC).", "rev-vdW-DF2 single point of a molecule in VASP, after a rough start in RPBE (2 atoms): 48 s on 8 vCPUs (AMD EPYC).", "RPBE single point of a molecule in VASP, after a rough start in RPBE (2 atoms): 26 s on 8 vCPUs (AMD EPYC).", "HSE06-D3(BJ) single point of a molecule in VASP, after a rough start in RPBE (2 atoms): 37 s on 8 vCPUs (AMD EPYC).", "r²SCAN+rVV10 force constants by finite differences in VASP, 2 runs (96 to 98 atoms): 2,470 to 3,732 s each on 32 vCPUs (AMD EPYC, Intel Xeon).", "r²SCAN+rVV10 force constants by finite differences in VASP (2 atoms): 359 s on 8 vCPUs (AMD EPYC)."]}